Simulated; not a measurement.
{"formula": "SbCNS3F6", "space_group": "P-1", "property": "magnetic ground state among collinear orders", "method": {"name": "r²SCAN+rVV10", "program": "dft", "known_error": "On insulators without a U in our tests, it told rightly whether a magnet has a net moment or is an antiferromagnet in 124 of 135, missed measured ordered moments by 0.4 μB on average, and gave an order to 9 of 22 that really have none. Its competing phases and elements may have used any of our builds. Put on one zero, their energies agreed within 0.13 meV per atom in nine of ten, but about one magnetic run in fifty ended in another state."}, "notes": ["The moments are spins alone, and a site's is that within a sphere whose radius is about 0.4 of its atom's shortest bond.", "A label such as S1 counts that element's sites, in the structure's order.", "The values with spin–orbit coupling rest on a further run, with no atom moved and the spins started along c. All the others leave it out."], "caution": "Some of these results are doubtful; see the notes after them.", "values": {"magnetic_order": "antiferromagnetic", "kind_of_order_is_decided_in_this_method": true, "net_moment_μB_per_formula_unit": 0.0, "site_moments_μB": {"S1": [0.07, -0.07], "S2": [0.1, -0.1], "S3": [0.18, -0.18]}, "with_spin_orbit": {"sizes_of_spin_moments_μB": {"S": {"from": 0.07, "to": 0.18}}}, "without_it_on_the_same_k_points": {"sizes_of_spin_moments_μB": {"S": {"from": 0.07, "to": 0.18}}}, "list_of_orders": [{"order": "the ground state's order (spins opposed in none of the S3–S3 pairs at 4.50 Å, all at 5.18 Å, all at 5.92 Å and none at 7.08 Å)", "energy_meV_per_magnetic_atom": -17.9}, {"order": "spins opposed in all of the S3–S3 pairs at 4.50 Å, all at 5.18 Å, all at 5.92 Å and none at 7.08 Å", "energy_meV_per_magnetic_atom": -17.7}, {"order": "spins opposed in all of the S3–S3 pairs at 4.50 Å, all at 5.18 Å, none at 5.92 Å and none at 7.08 Å", "energy_meV_per_magnetic_atom": -16.9}, {"order": "spins opposed in none of the S3–S3 pairs at 4.50 Å, all at 5.18 Å, all at 5.92 Å and all at 7.08 Å", "energy_meV_per_magnetic_atom": -8.1}, {"order": "parallel spins", "energy_meV_per_magnetic_atom": 0}]}, "structure": {"cell": {"a": 5.178, "b": 8.153, "c": 9.207, "alpha": 98.59, "beta": 93.81, "gamma": 106.04}, "sites": [["Sb", "2i", 0.0185, 0.1506, 0.2696], ["C", "2i", 0.4921, 0.4548, 0.9251], ["N", "2i", 0.3435, 0.4841, 0.82], ["S", "2i", 0.3274, 0.3931, 0.6526], ["S", "2i", 0.3184, 0.6928, 0.1028], ["S", "2i", 0.4123, 0.7609, 0.3256], ["F", "2i", 0.0258, 0.9169, 0.2192], ["F", "2i", 0.0303, 0.3867, 0.3293], ["F", "2i", 0.1467, 0.9023, 0.5597], ["F", "2i", 0.1854, 0.2091, 0.1009], ["F", "2i", 0.3228, 0.9036, 0.8404], ["F", "2i", 0.3628, 0.2071, 0.3845]], "relaxed_in": "r²SCAN+rVV10", "starting_structure": "a measured one from the Crystallography Open Database"}, "ground_state": {"method": "r²SCAN+rVV10", "program": "dft", "energy_above_hull_meV_per_atom": 87}, "notes_on_the_results": {"notes": ["By their coarse meshes of k-points, the list's energies can be several meV off.", "Its volume ends 8% smaller and its cell's a ends 8% shorter than in the measured structure from which it began. The calculation leaves out thermal and zero-point expansion.", "Spins are parallel out to 2.03 Å, and opposed in all of the S2–S2 pairs at 4.00 Å and in none at 4.36 Å. The spins form (1 −1 1) layers 1.2 to 2.0 Å apart, three up and three down.", "This is the lowest state found from 30 collinear starts. The list's distances and energies, per magnetic atom, are from rougher runs with fewer k-points, on one structure close to the final one. With the two compared states relaxed and with the full k-points, this state lies 11.5 meV per magnetic atom below parallel spins. The list leaves out further states, from −7.2 up. The atoms that count as magnetic here are 2/3 of the S.", "By our own fit to the orders' energies, the S3–S3 pairs at 4.50 Å favour opposed spins, yet this order has them parallel. So a non-collinear order, which this search leaves out, may be lower.", "Where a spin is spread over several atoms, as here, the gap in r²SCAN+rVV10 was typically about half of HSE06's in our tests."]}}